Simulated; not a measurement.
{"formula": "LiNdGeO4", "space_group": "Pbcn", "property": "band gap", "method": {"name": "HSE06, without phonons or spin–orbit coupling", "program": "our DFT code"}, "notes": ["Real 4f levels can lie within the gap, and absorb light below it.", "The remaining notes are on the crystal's structure and ground state.", "Nd is calculated as trivalent, with its 4f electrons held in the core, so their moment and levels are left out. Its PAW file is pslibrary's, regenerated with an added f projector that was set by agreement with VASP."], "values": {"band_gap_eV": 6.1, "gap_type": "direct", "valence_top_at": "Γ", "conduction_bottom_at": "Γ", "least_direct_gap_eV": 6.1}, "structure": {"cell": {"a": 5.105, "b": 11.95, "c": 5.403}, "sites": [["Li", "4c", 0, 0.2334, 0.25], ["Nd", "4c", 0, 0.887, 0.25], ["Ge", "4c", 0, 0.611, 0.25], ["O", "8d", 0.1755, 0.2973, 0.5473], ["O", "8d", 0.2506, 0.0431, 0.4136]], "relaxed_in": "r²SCAN", "starting_structure": "a measured one from the Crystallography Open Database"}, "ground_state": {"method": "r²SCAN", "program": "our DFT code", "energy_above_hull_meV_per_atom": 0, "band_gap_eV": 5.02, "magnetic_order_without_4f_moments": "none"}, "notes_on_the_results": {"on_the_method": {"known_error": "In our tests on 19 crystals other than halides to which it gave over 6 eV, HSE06 missed the measured gap, mostly an edge of absorption, by 0.65 eV on average, and was usually too narrow."}}, "run_times": {"this_property": ["Our DFT code, HSE06 single point with band energies (28 atoms, 18 k-points, bands at 6 k-points): 2.5 min on 16 vCPUs (AMD EPYC)."]}}